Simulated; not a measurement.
{"formula": "CsPb", "space_group": "I4_1/acd", "property": "band gap", "method": {"name": "HSE06, without phonons or spin–orbit coupling, but for the values that name the coupling", "program": "dft", "known_error": "In our tests on 27 semiconductors to which it gave under 1 eV, HSE06 missed the measured gap by 0.2 eV on average."}, "notes": ["The change that spin–orbit coupling makes to the gap is from HSE06 made self-consistent with it.", "In our tests on 16 gaps under 4 eV, HSE06 with the coupling was 0.2 eV narrower than measured on average, and it can be 1 eV narrower in an ionic crystal."], "caution": "The crystal's structure or ground state is in some doubt; see the notes after the results.", "structure": {"origin_choice": 2, "cell": {"a": 12.432, "c": 20.295}, "sites": [["Cs", "16e", 0.1412, 0, 0.25], ["Cs", "16f", 0.1194, 0.3694, 0.125], ["Pb", "32g", 0.0616, 0.1417, 0.4293]], "relaxed_in": "r²SCAN", "starting_structure": "a calculated one from the Open Quantum Materials Database"}, "values": {"band_gap_eV": 0.86, "gap_type": "direct", "valence_top_at": "Γ", "conduction_bottom_at": "Γ", "least_direct_gap_eV": 0.86, "band_gap_with_spin_orbit_eV": 0.79, "least_direct_gap_with_spin_orbit_eV": 0.79}, "ground_state": {"method": "r²SCAN", "program": "dft", "energy_above_hull_meV_per_atom": 0, "band_gap_eV": 0.73, "band_gap_with_spin_orbit_eV": 0.65, "magnetic_order": "none"}, "notes_on_the_results": {"notes": ["The coupling changes the ground state's gap by at most a third, and on average narrows its direct gaps by under a third of the least one, so the bands are taken not to be inverted by it.", "The remaining notes are on the crystal's structure and ground state.", "The ground state's band edges weren't searched for again with spin–orbit coupling, so its gap with that may be too wide."]}, "run_times": {"this_property": ["HSE06 single point with band energies, 2 runs (32 atoms): 33 s (4 k-points, bands at 3 k-points) and 61 s (9 k-points, bands at 5 k-points) on 32 vCPUs (AMD EPYC).", "HSE06+SOC single point (32 atoms, 9 k-points): 3.2 min on 32 vCPUs (AMD EPYC).", "Together these used 2.5 vCPU-hours."]}}